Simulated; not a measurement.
{"formula": "LiBa2ReN4", "space_group": "P2_1/m", "property": "point defect", "of": {"defect": "N vacancy", "site": ["N", "2e", 0.3727, 0.25, 0.0337]}, "method": {"name": "r²SCAN supercell at one k-point, searched from several starting structures in PBEsol, relaxed in VASP, given its energies by single points in our DFT code, corrected for its size, and set against HSE06's band edges", "program": "VASP 6.6.1 for the supercells' structures, with our DFT code for their energies, our DFT code for the band edges and the permittivity, and pydefect 0.10.1 for the correction", "known_error": "Seven anion vacancies' levels were 0.6 eV from measured ones on average; formation energies were 0.5 eV off for Schottky and Frenkel pairs, nearly all in halides, and a like calculation of neutral oxygen vacancies was 0.8 eV off. All those tests but the oxygen vacancies' had VASP's energies for the supercells, and not our DFT code's. The cells weren't relaxed again in our DFT code, which would usually change the energies only slightly."}, "notes": ["Charges from +3 to −1 were calculated, in a supercell of 64 atoms whose images lie 10.1 Å apart. There, at one mean-value k-point, away from Γ, VASP relaxed nine defect structures with PBEsol, and then, with r²SCAN, the best at each charge that the defect held. A relaxation stops, often at its first step in the second functional, once it is predicted to gain under 4 meV more in the first or 8 meV in the second, and that gain is counted. One that runs out of steps may have up to 50 meV left. The size correction (after Kumagai and Oba) uses a static permittivity of 12.5 to 14.1 by axis. Of three sites it is on the one that is lowest at a charge of +3, by 0.47 and 0.87 eV in PBEsol. Its other charges were started only there, and on another site its levels may differ.", "The remaining notes are on the crystal's structure and ground state.", "The gap in r²SCAN is typically 20 to 30% too narrow, by our tests."], "caution": "Some of these results are doubtful; see the notes after them.", "structure": {"cell": {"a": 6.54, "b": 6.002, "c": 7.485, "beta": 109.71}, "sites": [["Li", "2e", 0.15, 0.25, 0.3644], ["Ba", "2e", 0.6912, 0.25, 0.4217], ["Ba", "2e", 0.7647, 0.25, 0.946], ["Re", "2e", 0.2073, 0.25, 0.7861], ["N", "2e", 0.3727, 0.25, 0.0337], ["N", "2e", 0.3793, 0.25, 0.6343], ["N", "4f", 0.032, 0.0077, 0.7347]], "relaxed_in": "r²SCAN", "starting_structure": "a calculated one from the Materials Project"}, "values": {"host_band_gap_eV": 2.82, "stable_charges": [1, 0], "further_charges_may_be_stable": true, "transition_levels": [{"charges": "+1/0", "above_valence_band_eV": null, "below_conduction_band_eV": null}], "formation_energy_with_fermi_level_at_valence_band_top_eV": {"+1": -2.1, "0": null}, "formation_energy_with_fermi_level_in_mid_gap_eV": -0.69, "growth_for_these_energies": {"favours_the_defect": "most", "chemical_potentials_from_elements_at_0_K_eV": {"N": -2.01}, "in_equilibrium_with": ["elemental Ba", "elemental Li", "elemental Re"]}, "opposite_growth": {"chemical_potentials_from_elements_at_0_K_eV": {"N": -1.03}, "in_equilibrium_with": ["N₂ gas at 1000 K and 1 bar"], "adds_to_formation_energy_eV": 0.98}, "unpaired_electrons": {"+1": 0, "0": 1}}, "ground_state": {"method": "r²SCAN", "program": "our DFT code", "energy_above_hull_meV_per_atom": 0, "magnetic_order": "none"}, "notes_on_the_results": {"notes": ["Aligned by the mean electrostatic potential, HSE06's valence-band top lies 0.46 eV below r²SCAN's, and its conduction-band bottom 0.23 eV above r²SCAN's, whose gap is 2.13 eV with the supercell's settings. These values leave out spin–orbit coupling, which hardly changes the ground state's gap. Unless it is said below, a deep level stays put while those edges move, so its depth changes by that edge's shift.", "The formation energies and levels are from single points in our DFT code with r²SCAN, at the same k-point, on the structures that VASP relaxed: the perfect cell's and the defect's at charges of +1 and 0, and also as the trapped electron distorts it. The elements' energies are our DFT code's too, as the chemical potentials are. The structures, the spins, the orbitals that decide which states count and the relaxation that follows a capture are VASP's. So are r²SCAN's own gap and band edges above.", "It isn't known whether the defect can turn negative.", "At a charge of +1, its nearest Re (at first 1.80 Å away) moves about 0.3 Å outwards. At a charge of 0 the defect has the localised electron. 41% of its orbital is on one Re, with 10% on one N nearby. The Re's 3 bonds to N, of 1.78 to 1.81 Å, lengthen by between 0.01 and 0.06 Å. Farther out, one Ba at 3.60 Å moves most, by 0.07 Å inwards.", "The following capture's numbers are only for information, and aren't settled, since the energy of one of its two charges isn't. At a charge of 0 the defect can capture a hole from the valence-band top, which frees 2.38 eV. The atoms then move, by 1.6 amu^½ Å in mass-weighted distance, and give 0.38 eV to phonons, so the emission peaks at 2.00 eV. Of that relaxation, 0.21 eV is the correction for the cell's size, mostly for the ions' polarisation beyond it. The motion and its forces are only those within the cell. By the forces that set off that motion, the phonons' mean energy is 79 meV, and so the Huang–Rhys factor is 4.8. That makes the band 0.41 eV wide at half its height in the cold, and 0.42 eV at 300 K. The two states' parabolas cross 2.7 eV up, which is the classical barrier to capture without light. Any error in HSE06's gap passes into these energies.", "At a charge of 0 the electron is loosely trapped. In our tests such ones came out up to 1.1 eV deeper than in HSE06, so that charge's energy and levels aren't settled.", "These numbers aren't settled, and are only for information. With the Fermi level at the valence-band top, the formation energy came out at 0.27 eV at a charge of 0. A localised carrier's energy is from an orbital of the distorted cell without it, and moves with its band edge from r²SCAN to HSE06. Counted from the valence-band top, the runs put the level (+1/0) at 2.38 eV.", "N₂ is taken as no richer than at 1000 K and 1 bar, and all else is at 0 K. With the Fermi level less than 2.10 eV above the valence-band top its energy is below zero, so it would form until it had pushed the Fermi level back.", "HSE06 often makes so wide a gap too narrow, by a few tenths of an eV or, in the widest, by over 2 eV, so levels may lie further from one edge or both than is given, and one just inside the true gap may be missed. The edges' error also passes into the formation energies of charged states, and of those with a shallow or localised carrier."]}, "run_times": {"this_property": ["Our DFT code, r²SCAN single point (16 atoms, 36 k-points): 10 s on 4 vCPUs (AMD EPYC).", "Our DFT code, HSE06 single point with band energies (16 atoms, 36 k-points, bands at 2 k-points): 1.7 min on 16 vCPUs (AMD EPYC).", "Our DFT code, r²SCAN single point with band energies (16 atoms, 80 k-points, bands at 4 k-points): 13 s on 4 vCPUs (AMD EPYC).", "Our DFT code, r²SCAN DFPT Γ-point phonons, permittivity and Born charges with their ground state (16 atoms, 60 k-points, further k-points of its own for the field's response): 42 s on 16 vCPUs (AMD EPYC).", "pydefect, finite-size charge corrections, 12 runs: 2 to 5 s each on 4 vCPUs, summing to 30 s.", "Our DFT code, r²SCAN single point, 4 runs (1 k-point): from 24 s (63 atoms, charged cell) to 55 s (63 atoms, spin-polarised) on 4 vCPUs (Intel Xeon), summing to 2.7 min.", "Our DFT code, r²SCAN single point with band energies (16 atoms, 80 k-points, bands at 14 k-points): 26 s on 4 vCPUs (Intel Xeon).", "Its runs, timed or not, include those on the perfect crystal, and any on an element, but not those behind its hull of competing phases."]}}